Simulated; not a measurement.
{"material": "amorphous Al₀.₉B₀.₁O₀.₆N₀.₆ on GaN", "family": "amorphous insulators on GaN and silicon carbide", "design": {"channel": "GaN", "host": "Al", "guest": "B", "share": 0.1, "nitrogen": 0.5}, "what": "one periodic stack of amorphous Al₀.₉B₀.₁O₀.₆N₀.₆ and GaN(0001), with two interfaces", "formula": "Al58Ga120B6H18N162O42", "method": "Quenched from the melt with the learned potential PET-MAD, and partly relaxed in r²SCAN with the channel's inner planes held. The barriers use this stack's line-up, HSE06 edges for the channel, and dielectric-dependent PBE0 edges for the vibrating glass. The channel is two mirrored halves, whose backs are capped with hydrogen and face each other across a gap.", "check_against_measurements": {"summary": "Barriers for holes were compared with 18 photoemission values from three groups, mostly of simple oxides on GaN. A change of insulator within one group's values was 0.63 eV off, against 1.03 eV for predicting no change, but among the metal oxides alone it was hardly better than predicting no change. Barriers for electrons failed the same check (1.6 eV off, no better than no change), and oxynitrides, the interface's own dipole and the other properties are unchecked.", "properties": {"barrier for holes": {"bar": "missed, with an error in a change of 0.63 eV, where 0.5 was allowed and predicting no change gives 1.03", "least_change_taken_as_resolved": "0.65 eV"}}, "failed": {"barrier for electrons": "an error in a change of 1.63 eV, against a bar of 0.50 and 1.60 for predicting no change"}}, "known_limit": "Against 12 measured cases on GaN and SiC, ten of this method's conduction edges were within about 0.8 eV, as often high as low. MgO's was about 3 eV too low, and that of an oxide of Al and Ti 1.5 eV too high. So a change in the barrier for electrons between insulators was no better than predicting none.", "caveats": ["By our own rule, a cell is partly crystallised if its cations' strongest Bragg peak is over half a perfect crystal's. Glassy ones have 0.15 to 0.4 of it, and some lie between.", "The hybrid's gaps of these glasses can miss those of real films by about 2 eV either way. Silica's is 9.9 eV against a measured 8.9 (Afanas'ev and Stesmans, 2000), and MgO's barriers on GaN are 2.3 eV for holes and 0.1 for electrons, against a measured 1.2 and 2.8 (Supardan and colleagues, 2019)."], "against_photoemission": "This very pair wasn't compared. In the check's Al₂O₃ on GaN, the insulator's conduction edge over the channel's valence edge is 0.13 eV above the median of 3 series of measurements (whose values span 0.8 eV), and the barrier for holes is within 0.1 eV of the median of 2 series of measurements (whose values span 0.8 eV). Nitrogen moves the valence edge, and this design may miss by another amount.", "quench_ps": 13.8, "partly_crystallised": false, "strongest_bragg_peak_of_the_cations": 0.277, "barriers_ev": {"electrons": 1.897, "holes": -0.077}, "r2scan_gap_at_one_k_point_ev": 0.037, "largest_force_left_ev_angstrom": 0.188, "structure_from_learned_potential": {"lattice_angstrom": [[9.567, 5.524, 0.0], [-9.567, 5.524, 0.0], [0.0, 0.0, 46.026]], "sites_fractional": [["Ga", 0.0038, 0.5059, 0.6067], ["Ga", 0.1733, 0.8424, 0.6082], ["Ga", 0.005, 0.0103, 0.6106], ["Ga", 0.1704, 0.3366, 0.6119], ["Ga", 0.3393, 0.6719, 0.6058], ["Ga", 0.3391, 0.1733, 0.61], ["Ga", 0.5067, 0.5055, 0.6106], ["Ga", 0.6714, 0.8409, 0.6073], ["Ga", 0.5064, 0.0109, 0.6093], ["Ga", 0.6709, 0.3432, 0.6108], ["Ga", 0.8381, 0.672, 0.6073], ["Ga", 0.8415, 0.1847, 0.6094], ["N", 0.173, 0.6747, 0.595], ["N", 0.3394, 0.0077, 0.5952], ["N", 0.1713, 0.1722, 0.5961], ["N", 0.3382, 0.5031, 0.5967], ["N", 0.5048, 0.8417, 0.5955], ["N", 0.5044, 0.34, 0.596], ["N", 0.6712, 0.6727, 0.5959], ["N", 0.8378, 0.0112, 0.5972], ["N", 0.6719, 0.177, 0.596], ["N", 0.8354, 0.5058, 0.595], ["N", 0.0032, 0.8415, 0.5964], ["N", 0.0102, 0.3415, 0.5949], ["Ga", 0.1671, 0.6676, 0.5521], ["Ga", 0.3344, 0.0015, 0.5527], ["Ga", 0.1676, 0.1677, 0.5534], ["Ga", 0.3333, 0.4987, 0.5531], ["Ga", 0.5007, 0.8351, 0.5523], ["Ga", 0.5006, 0.3338, 0.5532], ["Ga", 0.6665, 0.6664, 0.5526], ["Ga", 0.8349, 0.0023, 0.5532], ["Ga", 0.6675, 0.1683, 0.5531], ["Ga", 0.8326, 0.4997, 0.5524], ["Ga", 0.0006, 0.8349, 0.5528], ["Ga", 0.0019, 0.3338, 0.5527], ["N", 0.0, 0.5, 0.5393], ["N", 0.1667, 0.8333, 0.5393], ["N", 0.0, 0.0, 0.5393], ["N", 0.1667, 0.3333, 0.5393], ["N", 0.3333, 0.6667, 0.5393], ["N", 0.3333, 0.1667, 0.5393], ["N", 0.5, 0.5, 0.5393], ["N", 0.6667, 0.8333, 0.5393], ["N", 0.5, 0.0, 0.5393], ["N", 0.6667, 0.3333, 0.5393], ["N", 0.8333, 0.6667, 0.5393], ["N", 0.8333, 0.1667, 0.5393], ["Ga", 0.0, 0.5, 0.4967], ["Ga", 0.1667, 0.8333, 0.4967], ["Ga", 0.0, 0.0, 0.4967], ["Ga", 0.1667, 0.3333, 0.4967], ["Ga", 0.3333, 0.6667, 0.4967], ["Ga", 0.3333, 0.1667, 0.4967], ["Ga", 0.5, 0.5, 0.4967], ["Ga", 0.6667, 0.8333, 0.4967], ["Ga", 0.5, 0.0, 0.4967], ["Ga", 0.6667, 0.3333, 0.4967], ["Ga", 0.8333, 0.6667, 0.4967], ["Ga", 0.8333, 0.1667, 0.4967], ["N", 0.1667, 0.6667, 0.4828], ["N", 0.3333, 1.0, 0.4828], ["N", 0.1667, 0.1667, 0.4828], ["N", 0.3333, 0.5, 0.4828], ["N", 0.5, 0.8333, 0.4828], ["N", 0.5, 0.3333, 0.4828], ["N", 0.6667, 0.6667, 0.4828], ["N", 0.8333, 1.0, 0.4828], ["N", 0.6667, 0.1667, 0.4828], ["N", 0.8333, 0.5, 0.4828], ["N", 0.0, 0.8333, 0.4828], ["N", 1.0, 0.3333, 0.4828], ["Ga", 0.1667, 0.6667, 0.4403], ["Ga", 0.3333, 1.0, 0.4403], ["Ga", 0.1667, 0.1667, 0.4403], ["Ga", 0.3333, 0.5, 0.4403], ["Ga", 0.5, 0.8333, 0.4403], ["Ga", 0.5, 0.3333, 0.4403], ["Ga", 0.6667, 0.6667, 0.4403], ["Ga", 0.8333, 1.0, 0.4403], ["Ga", 0.6667, 0.1667, 0.4403], ["Ga", 0.8333, 0.5, 0.4403], ["Ga", 0.0, 0.8333, 0.4403], ["Ga", 1.0, 0.3333, 0.4403], ["N", 0.0, 0.5, 0.4264], ["N", 0.1667, 0.8333, 0.4264], ["N", 0.0, 0.0, 0.4264], ["N", 0.1667, 0.3333, 0.4264], ["N", 0.3333, 0.6667, 0.4264], ["N", 0.3333, 0.1667, 0.4264], ["N", 0.5, 0.5, 0.4264], ["N", 0.6667, 0.8333, 0.4264], ["N", 0.5, 0.0, 0.4264], ["N", 0.6667, 0.3333, 0.4264], ["N", 0.8333, 0.6667, 0.4264], ["N", 0.8333, 0.1667, 0.4264], ["Ga", 0.0, 0.5, 0.3839], ["Ga", 0.1667, 0.8333, 0.3839], ["Ga", 0.0, 0.0, 0.3839], ["Ga", 0.1667, 0.3333, 0.3839], ["Ga", 0.3333, 0.6667, 0.3839], ["Ga", 0.3333, 0.1667, 0.3839], ["Ga", 0.5, 0.5, 0.3839], ["Ga", 0.6667, 0.8333, 0.3839], ["Ga", 0.5, 0.0, 0.3839], ["Ga", 0.6667, 0.3333, 0.3839], ["Ga", 0.8333, 0.6667, 0.3839], ["Ga", 0.8333, 0.1667, 0.3839], ["N", 0.1667, 0.6667, 0.37], ["N", 0.3333, 1.0, 0.37], ["N", 0.1667, 0.1667, 0.37], ["N", 0.3333, 0.5, 0.37], ["N", 0.5, 0.8333, 0.37], ["N", 0.5, 0.3333, 0.37], ["N", 0.6667, 0.6667, 0.37], ["N", 0.8333, 1.0, 0.37], ["N", 0.6667, 0.1667, 0.37], ["N", 0.8333, 0.5, 0.37], ["N", 0.0, 0.8333, 0.37], ["N", 1.0, 0.3333, 0.37], ["H", 0.3333, 1.0, 0.3478], ["H", 0.1667, 0.1667, 0.3478], ["H", 0.3333, 0.5, 0.3478], ["H", 0.5, 0.8333, 0.3478], ["H", 0.6667, 0.6667, 0.3478], ["H", 0.6667, 0.1667, 0.3478], ["H", 0.8333, 0.5, 0.3478], ["H", 0.0, 0.8333, 0.3478], ["H", 1.0, 0.3333, 0.3478], ["Ga", 0.0014, 0.4969, 0.9993], ["Ga", 0.1657, 0.8322, 0.002], ["Ga", 0.9959, 0.9972, 0.0081], ["Ga", 0.1689, 0.3313, 0.0014], ["Ga", 0.3338, 0.6622, 0.9995], ["Ga", 0.3291, 0.1692, 0.0027], ["Ga", 0.4999, 0.5014, 0.9978], ["Ga", 0.6575, 0.836, 0.9988], ["Ga", 0.4926, 0.0015, 0.0009], ["Ga", 0.6702, 0.3315, 0.9995], ["Ga", 0.8311, 0.6613, 0.998], ["Ga", 0.836, 0.1682, 0.9981], ["N", 0.1676, 0.6659, 0.0137], ["N", 0.3279, 0.0022, 0.015], ["N", 0.162, 0.1632, 0.0162], ["N", 0.3381, 0.5004, 0.0148], ["N", 0.4945, 0.8346, 0.0141], ["N", 0.502, 0.3355, 0.0122], ["N", 0.6673, 0.6705, 0.0109], ["N", 0.828, 0.9968, 0.0133], ["N", 0.6642, 0.164, 0.0133], ["N", 0.8344, 0.4996, 0.0137], ["N", 0.9943, 0.8279, 0.0136], ["N", 0.0016, 0.3324, 0.0143], ["Ga", 0.167, 0.6654, 0.0564], ["Ga", 0.3332, 0.0002, 0.0573], ["Ga", 0.1674, 0.1681, 0.0584], ["Ga", 0.3347, 0.5007, 0.0567], ["Ga", 0.4987, 0.833, 0.0565], ["Ga", 0.5015, 0.335, 0.0561], ["Ga", 0.6667, 0.6672, 0.0554], ["Ga", 0.8304, 0.0001, 0.057], ["Ga", 0.6666, 0.1666, 0.0561], ["Ga", 0.834, 0.4998, 0.0562], ["Ga", 0.9989, 0.8305, 0.0574], ["Ga", 0.0001, 0.3334, 0.0564], ["N", 0.0, 0.5, 0.0703], ["N", 0.1667, 0.8333, 0.0703], ["N", 0.0, 0.0, 0.0703], ["N", 0.1667, 0.3333, 0.0703], ["N", 0.3333, 0.6667, 0.0703], ["N", 0.3333, 0.1667, 0.0703], ["N", 0.5, 0.5, 0.0703], ["N", 0.6667, 0.8333, 0.0703], ["N", 0.5, 0.0, 0.0703], ["N", 0.6667, 0.3333, 0.0703], ["N", 0.8333, 0.6667, 0.0703], ["N", 0.8333, 0.1667, 0.0703], ["Ga", 0.0, 0.5, 0.1129], ["Ga", 0.1667, 0.8333, 0.1129], ["Ga", 0.0, 0.0, 0.1129], ["Ga", 0.1667, 0.3333, 0.1129], ["Ga", 0.3333, 0.6667, 0.1129], ["Ga", 0.3333, 0.1667, 0.1129], ["Ga", 0.5, 0.5, 0.1129], ["Ga", 0.6667, 0.8333, 0.1129], ["Ga", 0.5, 0.0, 0.1129], ["Ga", 0.6667, 0.3333, 0.1129], ["Ga", 0.8333, 0.6667, 0.1129], ["Ga", 0.8333, 0.1667, 0.1129], ["N", 0.1667, 0.6667, 0.1268], ["N", 0.3333, 1.0, 0.1268], ["N", 0.1667, 0.1667, 0.1268], ["N", 0.3333, 0.5, 0.1268], ["N", 0.5, 0.8333, 0.1268], ["N", 0.5, 0.3333, 0.1268], ["N", 0.6667, 0.6667, 0.1268], ["N", 0.8333, 1.0, 0.1268], ["N", 0.6667, 0.1667, 0.1268], ["N", 0.8333, 0.5, 0.1268], ["N", 0.0, 0.8333, 0.1268], ["N", 1.0, 0.3333, 0.1268], ["Ga", 0.1667, 0.6667, 0.1693], ["Ga", 0.3333, 1.0, 0.1693], ["Ga", 0.1667, 0.1667, 0.1693], ["Ga", 0.3333, 0.5, 0.1693], ["Ga", 0.5, 0.8333, 0.1693], ["Ga", 0.5, 0.3333, 0.1693], ["Ga", 0.6667, 0.6667, 0.1693], ["Ga", 0.8333, 1.0, 0.1693], ["Ga", 0.6667, 0.1667, 0.1693], ["Ga", 0.8333, 0.5, 0.1693], ["Ga", 0.0, 0.8333, 0.1693], ["Ga", 1.0, 0.3333, 0.1693], ["N", 0.0, 0.5, 0.1832], ["N", 0.1667, 0.8333, 0.1832], ["N", 0.0, 0.0, 0.1832], ["N", 0.1667, 0.3333, 0.1832], ["N", 0.3333, 0.6667, 0.1832], ["N", 0.3333, 0.1667, 0.1832], ["N", 0.5, 0.5, 0.1832], ["N", 0.6667, 0.8333, 0.1832], ["N", 0.5, 0.0, 0.1832], ["N", 0.6667, 0.3333, 0.1832], ["N", 0.8333, 0.6667, 0.1832], ["N", 0.8333, 0.1667, 0.1832], ["Ga", 0.0, 0.5, 0.2257], ["Ga", 0.1667, 0.8333, 0.2257], ["Ga", 0.0, 0.0, 0.2257], ["Ga", 0.1667, 0.3333, 0.2257], ["Ga", 0.3333, 0.6667, 0.2257], ["Ga", 0.3333, 0.1667, 0.2257], ["Ga", 0.5, 0.5, 0.2257], ["Ga", 0.6667, 0.8333, 0.2257], ["Ga", 0.5, 0.0, 0.2257], ["Ga", 0.6667, 0.3333, 0.2257], ["Ga", 0.8333, 0.6667, 0.2257], ["Ga", 0.8333, 0.1667, 0.2257], ["N", 0.1667, 0.6667, 0.2396], ["N", 0.3333, 1.0, 0.2396], ["N", 0.1667, 0.1667, 0.2396], ["N", 0.3333, 0.5, 0.2396], ["N", 0.5, 0.8333, 0.2396], ["N", 0.5, 0.3333, 0.2396], ["N", 0.6667, 0.6667, 0.2396], ["N", 0.8333, 1.0, 0.2396], ["N", 0.6667, 0.1667, 0.2396], ["N", 0.8333, 0.5, 0.2396], ["N", 0.0, 0.8333, 0.2396], ["N", 1.0, 0.3333, 0.2396], ["H", 0.3333, 1.0, 0.2618], ["H", 0.1667, 0.1667, 0.2618], ["H", 0.3333, 0.5, 0.2618], ["H", 0.5, 0.8333, 0.2618], ["H", 0.6667, 0.6667, 0.2618], ["H", 0.6667, 0.1667, 0.2618], ["H", 0.8333, 0.5, 0.2618], ["H", 0.0, 0.8333, 0.2618], ["H", 1.0, 0.3333, 0.2618], ["N", 0.8356, 0.3062, 0.9032], ["Al", 0.5272, 0.7645, 0.7672], ["Al", 0.3901, 0.1172, 0.8371], ["Al", 0.6763, 0.6855, 0.6655], ["Al", 0.6671, 0.2782, 0.8101], ["N", 0.8594, 0.2288, 0.6518], ["N", 0.2841, 0.1077, 0.7623], ["Al", 0.8428, 0.8566, 0.7769], ["N", 0.1943, 0.4649, 0.7845], ["Al", 0.9344, 0.5346, 0.8258], ["O", 0.1336, 0.2248, 0.8208], ["N", 0.4203, 0.9968, 0.8567], ["Al", 0.5182, 0.8529, 0.6639], ["Al", 0.8833, 0.1765, 0.8904], ["O", 0.2955, 0.47, 0.849], ["N", 0.0125, 0.4976, 0.9571], ["Al", 0.8458, 0.2393, 0.8314], ["O", 0.146, 0.8366, 0.9613], ["Al", 0.1711, 0.4865, 0.9464], ["N", 0.2356, 0.4748, 0.9105], ["Al", 0.5738, 0.8539, 0.888], ["O", 0.4278, 0.9735, 0.9611], ["Al", 0.4144, 0.4101, 0.8412], ["N", 0.32, 0.9861, 0.7059], ["Al", 0.8441, 0.3227, 0.9421], ["N", 0.4766, 0.3263, 0.7079], ["N", 0.0574, 0.2051, 0.9021], ["N", 0.9208, 0.4064, 0.693], ["N", 0.2139, 0.3436, 0.962], ["O", 0.607, 0.4113, 0.7599], ["Al", 0.3396, 0.0032, 0.6649], ["Al", 0.6332, 0.5921, 0.8867], ["Al", 0.2207, 0.683, 0.7794], ["O", 0.6255, 0.8724, 0.9589], ["O", 0.3965, 0.2605, 0.8596], ["O", 0.0119, 0.7944, 0.7001], ["N", 0.697, 0.9189, 0.7603], ["O", 0.1686, 0.1463, 0.7055], ["Al", 0.9711, 0.7085, 0.8807], ["N", 0.1816, 0.331, 0.6546], ["Al", 0.1923, 0.1747, 0.6664], ["N", 0.5145, 0.6602, 0.8993], ["O", 0.879, 0.1249, 0.8523], ["N", 0.8669, 0.6905, 0.7609], ["Al", 0.0246, 0.1036, 0.7302], ["N", 0.2051, 0.6736, 0.6995], ["O", 0.5301, 0.6132, 0.7515], ["Al", 0.6746, 0.1889, 0.6668], ["Al", 0.9941, 0.0683, 0.8378], ["O", 0.3006, 0.7222, 0.8645], ["Al", 0.3418, 0.4999, 0.6643], ["O", 0.0775, 0.2038, 0.7641], ["O", 0.7687, 0.5312, 0.7067], ["Al", 0.5056, 0.3412, 0.6675], ["Al", 0.169, 0.8085, 0.7165], ["Al", 0.8543, 0.7232, 0.722], ["N", 0.2814, 0.0366, 0.9063], ["O", 0.6965, 0.3467, 0.9585], ["N", 0.5128, 0.0125, 0.6522], ["O", 0.3441, 0.365, 0.7539], ["O", 0.2935, 0.1582, 0.9617], ["Al", 0.3172, 0.1469, 0.7227], ["O", 0.0496, 0.0062, 0.8661], ["O", 0.3783, 0.5427, 0.7017], ["Al", 0.6492, 0.3554, 0.7256], ["O", 0.1097, 0.8118, 0.8575], ["N", 0.9773, 0.9532, 0.8051], ["Al", 0.4529, 0.8368, 0.9456], ["N", 0.2972, 0.2847, 0.9166], ["N", 0.0042, 0.5158, 0.6478], ["Al", 0.4279, 0.2508, 0.8979], ["O", 0.5363, 0.5142, 0.9554], ["Al", 0.594, 0.707, 0.8268], ["Al", 0.7326, 0.9121, 0.7199], ["Al", 0.9373, 0.1293, 0.6687], ["O", 0.7146, 0.7093, 0.8011], ["Al", 0.6772, 0.0841, 0.7665], ["Al", 0.1441, 0.0966, 0.896], ["Al", 0.3715, 0.6938, 0.7141], ["B", 0.265, 0.2634, 0.9479], ["N", 0.4853, 0.1905, 0.8028], ["N", 0.013, 0.0177, 0.6541], ["Al", 0.1455, 0.1113, 0.7907], ["N", 0.0921, 0.6846, 0.7493], ["N", 0.3391, 0.8447, 0.7997], ["Al", 0.7194, 0.5621, 0.7832], ["B", 0.9453, 0.3819, 0.6635], ["Al", 0.1459, 0.3971, 0.8227], ["Al", 0.0195, 0.6667, 0.9448], ["Al", 0.6732, 0.4792, 0.9413], ["Al", 0.7764, 0.0047, 0.9402], ["O", 0.6486, 0.8188, 0.649], ["Al", 0.7602, 0.3809, 0.8797], ["O", 0.7376, 0.9967, 0.9024], ["O", 0.2297, 0.0325, 0.8167], ["N", 0.7527, 0.1832, 0.7978], ["O", 0.4317, 0.4095, 0.8038], ["N", 0.0474, 0.3781, 0.7388], ["Al", 0.8314, 0.5003, 0.6727], ["N", 0.6358, 0.1771, 0.7063], ["Al", 0.1725, 0.6715, 0.6609], ["N", 0.3444, 0.6508, 0.9578], ["O", 0.3441, 0.6735, 0.6503], ["O", 0.733, 0.7594, 0.7012], ["N", 0.1736, 0.8402, 0.6504], ["Al", 0.2882, 0.998, 0.9449], ["B", 0.8488, 0.8239, 0.9161], ["O", 0.3577, 0.7069, 0.7516], ["Al", 0.4536, 0.4672, 0.7262], ["N", 0.7232, 0.2329, 0.736], ["B", 0.1866, 0.3248, 0.9078], ["Al", 0.012, 0.8474, 0.6635], ["N", 0.6727, 0.3514, 0.6536], ["B", 0.1075, 0.3523, 0.7631], ["O", 0.8788, 0.9133, 0.9365], ["N", 0.8195, 0.7292, 0.8956], ["B", 0.9931, 0.6892, 0.7707], ["O", 0.8708, 0.5505, 0.8621], ["O", 0.5769, 0.5662, 0.8497], ["O", 0.463, 0.6703, 0.8008], ["O", 0.8397, 0.6861, 0.6526], ["Al", 0.3234, 0.588, 0.879], ["N", 0.5334, 0.8611, 0.7037], ["Al", 0.0633, 0.5335, 0.7222], ["Al", 0.8855, 0.2639, 0.7194], ["O", 0.5708, 0.8305, 0.8483], ["N", 0.84, 0.169, 0.9582], ["Al", 0.3756, 0.0165, 0.783], ["N", 0.6182, 0.4185, 0.902], ["N", 0.9983, 0.4137, 0.8321], ["O", 0.0751, 0.7156, 0.9097], ["O", 0.8416, 0.6304, 0.9562], ["Al", 0.2832, 0.8795, 0.8817], ["Al", 0.4097, 0.8512, 0.836], ["Al", 0.4919, 0.0024, 0.7173], ["N", 0.5156, 0.5141, 0.6539], ["N", 0.0329, 0.6921, 0.8012], ["N", 0.88, 0.0981, 0.7067], ["N", 0.3482, 0.1713, 0.6527], ["Al", 0.4339, 0.2878, 0.7768], ["O", 0.7641, 0.4656, 0.8071], ["O", 0.4953, 0.0137, 0.7553], ["Al", 0.3781, 0.504, 0.7796], ["Al", 0.0843, 0.8618, 0.8219], ["Al", 0.4217, 0.5607, 0.9332], ["O", 0.4429, 0.8672, 0.9089], ["O", 0.7112, 0.2752, 0.848], ["O", 0.9192, 0.9223, 0.739]]}, "structure_after_r2scan": {"lattice_angstrom": [[9.567, 5.524, 0.0], [-9.567, 5.524, 0.0], [0.0, 0.0, 46.026]], "sites_fractional": [["Ga", 0.0015, 0.5015, 0.6072], ["Ga", 0.171, 0.8374, 0.6087], ["Ga", 0.0032, 0.0057, 0.6106], ["Ga", 0.1713, 0.3352, 0.6122], ["Ga", 0.3384, 0.6686, 0.6062], ["Ga", 0.3356, 0.1685, 0.6103], ["Ga", 0.5059, 0.5023, 0.6104], ["Ga", 0.6701, 0.8374, 0.6075], ["Ga", 0.5042, 0.0063, 0.6095], ["Ga", 0.6693, 0.3387, 0.6109], ["Ga", 0.8369, 0.6697, 0.6078], ["Ga", 0.8406, 0.1796, 0.6095], ["N", 0.1713, 0.6703, 0.5953], ["N", 0.3371, 0.0035, 0.5955], ["N", 0.1692, 0.1689, 0.5962], ["N", 0.3383, 0.5014, 0.5963], ["N", 0.5036, 0.8383, 0.5956], ["N", 0.5022, 0.3354, 0.5962], ["N", 0.6704, 0.6703, 0.5959], ["N", 0.8364, 0.0069, 0.5971], ["N", 0.6707, 0.1728, 0.5961], ["N", 0.834, 0.5031, 0.5953], ["N", 0.0025, 0.8379, 0.5963], ["N", 0.0086, 0.338, 0.5952], ["Ga", 0.1669, 0.6672, 0.5524], ["Ga", 0.334, 0.0011, 0.5529], ["Ga", 0.1673, 0.1673, 0.5535], ["Ga", 0.3334, 0.4986, 0.5531], ["Ga", 0.5006, 0.8347, 0.5524], ["Ga", 0.5002, 0.3332, 0.5534], ["Ga", 0.6665, 0.6663, 0.5527], ["Ga", 0.8346, 0.0017, 0.5532], ["Ga", 0.6673, 0.1678, 0.5532], ["Ga", 0.8325, 0.4996, 0.5526], ["Ga", 0.0004, 0.8345, 0.5529], ["Ga", 0.0018, 0.3334, 0.5528], ["N", 0.0, 0.5, 0.5393], ["N", 0.1667, 0.8333, 0.5393], ["N", 0.0, 0.0, 0.5393], ["N", 0.1667, 0.3333, 0.5393], ["N", 0.3333, 0.6667, 0.5393], ["N", 0.3333, 0.1667, 0.5393], ["N", 0.5, 0.5, 0.5393], ["N", 0.6667, 0.8333, 0.5393], ["N", 0.5, 0.0, 0.5393], ["N", 0.6667, 0.3333, 0.5393], ["N", 0.8333, 0.6667, 0.5393], ["N", 0.8333, 0.1667, 0.5393], ["Ga", 0.0, 0.5, 0.4967], ["Ga", 0.1667, 0.8333, 0.4967], ["Ga", 0.0, 0.0, 0.4967], ["Ga", 0.1667, 0.3333, 0.4967], ["Ga", 0.3333, 0.6667, 0.4967], ["Ga", 0.3333, 0.1667, 0.4967], ["Ga", 0.5, 0.5, 0.4967], ["Ga", 0.6667, 0.8333, 0.4967], ["Ga", 0.5, 0.0, 0.4967], ["Ga", 0.6667, 0.3333, 0.4967], ["Ga", 0.8333, 0.6667, 0.4967], ["Ga", 0.8333, 0.1667, 0.4967], ["N", 0.1667, 0.6667, 0.4828], ["N", 0.3333, 1.0, 0.4828], ["N", 0.1667, 0.1667, 0.4828], ["N", 0.3333, 0.5, 0.4828], ["N", 0.5, 0.8333, 0.4828], ["N", 0.5, 0.3333, 0.4828], ["N", 0.6667, 0.6667, 0.4828], ["N", 0.8333, 1.0, 0.4828], ["N", 0.6667, 0.1667, 0.4828], ["N", 0.8333, 0.5, 0.4828], ["N", 0.0, 0.8333, 0.4828], ["N", 1.0, 0.3333, 0.4828], ["Ga", 0.1667, 0.6667, 0.4403], ["Ga", 0.3333, 1.0, 0.4403], ["Ga", 0.1667, 0.1667, 0.4403], ["Ga", 0.3333, 0.5, 0.4403], ["Ga", 0.5, 0.8333, 0.4403], ["Ga", 0.5, 0.3333, 0.4403], ["Ga", 0.6667, 0.6667, 0.4403], ["Ga", 0.8333, 1.0, 0.4403], ["Ga", 0.6667, 0.1667, 0.4403], ["Ga", 0.8333, 0.5, 0.4403], ["Ga", 0.0, 0.8333, 0.4403], ["Ga", 1.0, 0.3333, 0.4403], ["N", 0.0, 0.5, 0.4264], ["N", 0.1667, 0.8333, 0.4264], ["N", 0.0, 0.0, 0.4264], ["N", 0.1667, 0.3333, 0.4264], ["N", 0.3333, 0.6667, 0.4264], ["N", 0.3333, 0.1667, 0.4264], ["N", 0.5, 0.5, 0.4264], ["N", 0.6667, 0.8333, 0.4264], ["N", 0.5, 0.0, 0.4264], ["N", 0.6667, 0.3333, 0.4264], ["N", 0.8333, 0.6667, 0.4264], ["N", 0.8333, 0.1667, 0.4264], ["Ga", 0.0, 0.5, 0.3839], ["Ga", 0.1667, 0.8333, 0.3839], ["Ga", 0.0, 0.0, 0.3839], ["Ga", 0.1667, 0.3333, 0.3839], ["Ga", 0.3333, 0.6667, 0.3839], ["Ga", 0.3333, 0.1667, 0.3839], ["Ga", 0.5, 0.5, 0.3839], ["Ga", 0.6667, 0.8333, 0.3839], ["Ga", 0.5, 0.0, 0.3839], ["Ga", 0.6667, 0.3333, 0.3839], ["Ga", 0.8333, 0.6667, 0.3839], ["Ga", 0.8333, 0.1667, 0.3839], ["N", 0.1667, 0.6667, 0.37], ["N", 0.3333, 1.0, 0.37], ["N", 0.1667, 0.1667, 0.37], ["N", 0.3333, 0.5, 0.37], ["N", 0.5, 0.8333, 0.37], ["N", 0.5, 0.3333, 0.37], ["N", 0.6667, 0.6667, 0.37], ["N", 0.8333, 1.0, 0.37], ["N", 0.6667, 0.1667, 0.37], ["N", 0.8333, 0.5, 0.37], ["N", 0.0, 0.8333, 0.37], ["N", 1.0, 0.3333, 0.37], ["H", 0.3333, 1.0, 0.3478], ["H", 0.1667, 0.1667, 0.3478], ["H", 0.3333, 0.5, 0.3478], ["H", 0.5, 0.8333, 0.3478], ["H", 0.6667, 0.6667, 0.3478], ["H", 0.6667, 0.1667, 0.3478], ["H", 0.8333, 0.5, 0.3478], ["H", 0.0, 0.8333, 0.3478], ["H", 1.0, 0.3333, 0.3478], ["Ga", 0.9975, 0.4926, 0.9991], ["Ga", 0.1616, 0.8284, 0.002], ["Ga", 0.9949, 0.9954, 0.0009], ["Ga", 0.1665, 0.3262, 0.0014], ["Ga", 0.3304, 0.6581, 0.9995], ["Ga", 0.3261, 0.1659, 0.0028], ["Ga", 0.4972, 0.4982, 0.9979], ["Ga", 0.6563, 0.8341, 0.9989], ["Ga", 0.49, 0.9979, 0.0007], ["Ga", 0.6675, 0.3282, 0.9995], ["Ga", 0.8296, 0.6598, 0.9979], ["Ga", 0.8329, 0.1624, 0.9979], ["N", 0.1644, 0.662, 0.0136], ["N", 0.3257, 0.9987, 0.0149], ["N", 0.1601, 0.1597, 0.0162], ["N", 0.3357, 0.4972, 0.0148], ["N", 0.4915, 0.8311, 0.014], ["N", 0.5001, 0.3328, 0.0122], ["N", 0.6646, 0.6672, 0.0109], ["N", 0.826, 0.9937, 0.0136], ["N", 0.6614, 0.161, 0.0132], ["N", 0.8314, 0.4963, 0.0135], ["N", 0.9922, 0.8251, 0.0137], ["N", 0.999, 0.329, 0.0141], ["Ga", 0.1664, 0.6653, 0.0562], ["Ga", 0.3326, 0.9998, 0.0572], ["Ga", 0.1654, 0.1661, 0.0577], ["Ga", 0.3342, 0.5001, 0.0566], ["Ga", 0.4988, 0.8329, 0.0563], ["Ga", 0.5008, 0.3343, 0.056], ["Ga", 0.6667, 0.6671, 0.0553], ["Ga", 0.8322, 0.9996, 0.0562], ["Ga", 0.6665, 0.166, 0.0559], ["Ga", 0.8339, 0.5, 0.056], ["Ga", 0.9983, 0.832, 0.0565], ["Ga", 0.9998, 0.3329, 0.0562], ["N", 0.0, 0.5, 0.0703], ["N", 0.1667, 0.8333, 0.0703], ["N", 0.0, 0.0, 0.0703], ["N", 0.1667, 0.3333, 0.0703], ["N", 0.3333, 0.6667, 0.0703], ["N", 0.3333, 0.1667, 0.0703], ["N", 0.5, 0.5, 0.0703], ["N", 0.6667, 0.8333, 0.0703], ["N", 0.5, 0.0, 0.0703], ["N", 0.6667, 0.3333, 0.0703], ["N", 0.8333, 0.6667, 0.0703], ["N", 0.8333, 0.1667, 0.0703], ["Ga", 0.0, 0.5, 0.1129], ["Ga", 0.1667, 0.8333, 0.1129], ["Ga", 0.0, 0.0, 0.1129], ["Ga", 0.1667, 0.3333, 0.1129], ["Ga", 0.3333, 0.6667, 0.1129], ["Ga", 0.3333, 0.1667, 0.1129], ["Ga", 0.5, 0.5, 0.1129], ["Ga", 0.6667, 0.8333, 0.1129], ["Ga", 0.5, 0.0, 0.1129], ["Ga", 0.6667, 0.3333, 0.1129], ["Ga", 0.8333, 0.6667, 0.1129], ["Ga", 0.8333, 0.1667, 0.1129], ["N", 0.1667, 0.6667, 0.1268], ["N", 0.3333, 1.0, 0.1268], ["N", 0.1667, 0.1667, 0.1268], ["N", 0.3333, 0.5, 0.1268], ["N", 0.5, 0.8333, 0.1268], ["N", 0.5, 0.3333, 0.1268], ["N", 0.6667, 0.6667, 0.1268], ["N", 0.8333, 1.0, 0.1268], ["N", 0.6667, 0.1667, 0.1268], ["N", 0.8333, 0.5, 0.1268], ["N", 0.0, 0.8333, 0.1268], ["N", 1.0, 0.3333, 0.1268], ["Ga", 0.1667, 0.6667, 0.1693], ["Ga", 0.3333, 1.0, 0.1693], ["Ga", 0.1667, 0.1667, 0.1693], ["Ga", 0.3333, 0.5, 0.1693], ["Ga", 0.5, 0.8333, 0.1693], ["Ga", 0.5, 0.3333, 0.1693], ["Ga", 0.6667, 0.6667, 0.1693], ["Ga", 0.8333, 1.0, 0.1693], ["Ga", 0.6667, 0.1667, 0.1693], ["Ga", 0.8333, 0.5, 0.1693], ["Ga", 0.0, 0.8333, 0.1693], ["Ga", 1.0, 0.3333, 0.1693], ["N", 0.0, 0.5, 0.1832], ["N", 0.1667, 0.8333, 0.1832], ["N", 0.0, 0.0, 0.1832], ["N", 0.1667, 0.3333, 0.1832], ["N", 0.3333, 0.6667, 0.1832], ["N", 0.3333, 0.1667, 0.1832], ["N", 0.5, 0.5, 0.1832], ["N", 0.6667, 0.8333, 0.1832], ["N", 0.5, 0.0, 0.1832], ["N", 0.6667, 0.3333, 0.1832], ["N", 0.8333, 0.6667, 0.1832], ["N", 0.8333, 0.1667, 0.1832], ["Ga", 0.0, 0.5, 0.2257], ["Ga", 0.1667, 0.8333, 0.2257], ["Ga", 0.0, 0.0, 0.2257], ["Ga", 0.1667, 0.3333, 0.2257], ["Ga", 0.3333, 0.6667, 0.2257], ["Ga", 0.3333, 0.1667, 0.2257], ["Ga", 0.5, 0.5, 0.2257], ["Ga", 0.6667, 0.8333, 0.2257], ["Ga", 0.5, 0.0, 0.2257], ["Ga", 0.6667, 0.3333, 0.2257], ["Ga", 0.8333, 0.6667, 0.2257], ["Ga", 0.8333, 0.1667, 0.2257], ["N", 0.1667, 0.6667, 0.2396], ["N", 0.3333, 1.0, 0.2396], ["N", 0.1667, 0.1667, 0.2396], ["N", 0.3333, 0.5, 0.2396], ["N", 0.5, 0.8333, 0.2396], ["N", 0.5, 0.3333, 0.2396], ["N", 0.6667, 0.6667, 0.2396], ["N", 0.8333, 1.0, 0.2396], ["N", 0.6667, 0.1667, 0.2396], ["N", 0.8333, 0.5, 0.2396], ["N", 0.0, 0.8333, 0.2396], ["N", 1.0, 0.3333, 0.2396], ["H", 0.3333, 1.0, 0.2618], ["H", 0.1667, 0.1667, 0.2618], ["H", 0.3333, 0.5, 0.2618], ["H", 0.5, 0.8333, 0.2618], ["H", 0.6667, 0.6667, 0.2618], ["H", 0.6667, 0.1667, 0.2618], ["H", 0.8333, 0.5, 0.2618], ["H", 0.0, 0.8333, 0.2618], ["H", 1.0, 0.3333, 0.2618], ["N", 0.8247, 0.2955, 0.9026], ["Al", 0.4825, 0.8062, 0.7762], ["Al", 0.3786, 0.1035, 0.8374], ["Al", 0.6753, 0.6803, 0.6659], ["Al", 0.6559, 0.2759, 0.809], ["N", 0.8545, 0.2136, 0.6521], ["N", 0.2736, 0.0978, 0.7618], ["Al", 0.8239, 0.8451, 0.779], ["N", 0.1858, 0.4558, 0.7851], ["Al", 0.9159, 0.5202, 0.8252], ["O", 0.1297, 0.2136, 0.8204], ["N", 0.405, 0.9801, 0.8563], ["Al", 0.5137, 0.8458, 0.6647], ["Al", 0.8721, 0.166, 0.8898], ["O", 0.2846, 0.4561, 0.849], ["N", 0.0056, 0.4897, 0.9567], ["Al", 0.8341, 0.232, 0.8311], ["O", 0.1416, 0.8285, 0.9611], ["Al", 0.1641, 0.4779, 0.9465], ["N", 0.2267, 0.4635, 0.9107], ["Al", 0.563, 0.8423, 0.8884], ["O", 0.4222, 0.9671, 0.9611], ["Al", 0.404, 0.3978, 0.8401], ["N", 0.3126, 0.9752, 0.7064], ["Al", 0.836, 0.3134, 0.9416], ["N", 0.4691, 0.3124, 0.7071], ["N", 0.0449, 0.194, 0.9017], ["N", 0.9176, 0.391, 0.6932], ["N", 0.2101, 0.3371, 0.9618], ["O", 0.5947, 0.3766, 0.7597], ["Al", 0.3331, 0.9951, 0.6654], ["Al", 0.6201, 0.578, 0.8865], ["Al", 0.1884, 0.6533, 0.7833], ["O", 0.6183, 0.865, 0.9589], ["O", 0.3842, 0.2472, 0.859], ["O", 0.0042, 0.7835, 0.7012], ["N", 0.6759, 0.9067, 0.7635], ["O", 0.1567, 0.133, 0.7057], ["Al", 0.9591, 0.6952, 0.8805], ["N", 0.192, 0.3349, 0.6539], ["Al", 0.1829, 0.1714, 0.6668], ["N", 0.504, 0.6489, 0.8994], ["O", 0.8692, 0.1161, 0.8514], ["N", 0.8576, 0.6745, 0.7611], ["Al", 0.0124, 0.0885, 0.7309], ["N", 0.2037, 0.6631, 0.7003], ["O", 0.5656, 0.5888, 0.7535], ["Al", 0.668, 0.1775, 0.6667], ["Al", 0.9868, 0.0606, 0.838], ["O", 0.2866, 0.7061, 0.8645], ["Al", 0.3473, 0.4971, 0.665], ["O", 0.0692, 0.1909, 0.7643], ["O", 0.7622, 0.5159, 0.7065], ["Al", 0.5007, 0.3325, 0.6672], ["Al", 0.1618, 0.7958, 0.7175], ["Al", 0.8422, 0.7063, 0.7227], ["N", 0.2725, 0.0264, 0.9061], ["O", 0.6907, 0.3394, 0.9584], ["N", 0.5068, 0.0041, 0.6523], ["O", 0.3369, 0.3642, 0.7528], ["O", 0.2921, 0.1528, 0.9616], ["Al", 0.3084, 0.1379, 0.7225], ["O", 0.0473, 0.0001, 0.8655], ["O", 0.3908, 0.5405, 0.7021], ["Al", 0.6398, 0.3364, 0.7254], ["O", 0.096, 0.7981, 0.857], ["N", 0.969, 0.9429, 0.8055], ["Al", 0.4456, 0.8294, 0.9457], ["N", 0.2828, 0.2696, 0.9163], ["N", 0.9992, 0.5041, 0.6485], ["Al", 0.416, 0.2376, 0.8977], ["O", 0.5299, 0.5065, 0.9553], ["Al", 0.5867, 0.6966, 0.8273], ["Al", 0.7175, 0.8927, 0.7238], ["Al", 0.9004, 0.0862, 0.6694], ["O", 0.7129, 0.7031, 0.8034], ["Al", 0.6751, 0.0808, 0.7665], ["Al", 0.1339, 0.087, 0.8964], ["Al", 0.3714, 0.6818, 0.7153], ["B", 0.2587, 0.2543, 0.9477], ["N", 0.4714, 0.1795, 0.8032], ["N", 0.0063, 0.0086, 0.6542], ["Al", 0.135, 0.0981, 0.7904], ["N", 0.0835, 0.669, 0.7493], ["N", 0.3447, 0.8259, 0.7979], ["Al", 0.689, 0.5521, 0.78], ["B", 0.9434, 0.3675, 0.664], ["Al", 0.136, 0.3851, 0.8229], ["Al", 0.0138, 0.66, 0.9447], ["Al", 0.6654, 0.4701, 0.9412], ["Al", 0.769, 0.9959, 0.9399], ["O", 0.6508, 0.8196, 0.6498], ["Al", 0.7476, 0.3696, 0.8794], ["O", 0.7266, 0.9874, 0.9021], ["O", 0.2228, 0.0046, 0.814], ["N", 0.7443, 0.1824, 0.7971], ["O", 0.4287, 0.4081, 0.8025], ["N", 0.0435, 0.3654, 0.7387], ["Al", 0.828, 0.4836, 0.6736], ["N", 0.627, 0.1648, 0.7061], ["Al", 0.1691, 0.6615, 0.6618], ["N", 0.3373, 0.6432, 0.9578], ["O", 0.3451, 0.6701, 0.6506], ["O", 0.7269, 0.749, 0.7015], ["N", 0.1686, 0.8304, 0.651], ["Al", 0.2819, 0.9907, 0.9449], ["B", 0.8345, 0.8093, 0.9152], ["O", 0.3587, 0.6702, 0.7526], ["Al", 0.4624, 0.459, 0.7269], ["N", 0.7149, 0.2168, 0.7353], ["B", 0.1737, 0.3129, 0.9078], ["Al", 0.0074, 0.8383, 0.6646], ["N", 0.6684, 0.3407, 0.6535], ["B", 0.1038, 0.3429, 0.7636], ["O", 0.8653, 0.8995, 0.9354], ["N", 0.8071, 0.716, 0.8944], ["B", 0.9807, 0.6727, 0.7706], ["O", 0.8587, 0.5381, 0.8618], ["O", 0.5637, 0.5527, 0.8498], ["O", 0.4612, 0.6666, 0.8011], ["O", 0.8376, 0.6851, 0.652], ["Al", 0.3129, 0.574, 0.879], ["N", 0.5269, 0.8522, 0.7044], ["Al", 0.0604, 0.5219, 0.7228], ["Al", 0.881, 0.2505, 0.72], ["O", 0.5597, 0.819, 0.8488], ["N", 0.833, 0.161, 0.9579], ["Al", 0.3578, 0.0046, 0.7847], ["N", 0.6063, 0.4058, 0.9019], ["N", 0.9883, 0.4046, 0.8314], ["O", 0.0669, 0.7085, 0.9093], ["O", 0.8353, 0.6227, 0.9556], ["Al", 0.2686, 0.8671, 0.8821], ["Al", 0.3981, 0.8346, 0.8373], ["Al", 0.4839, 0.9908, 0.7178], ["N", 0.5182, 0.5098, 0.6533], ["N", 0.0305, 0.6787, 0.8007], ["N", 0.8649, 0.0797, 0.7078], ["N", 0.3395, 0.1623, 0.653], ["Al", 0.4221, 0.2788, 0.7769], ["O", 0.7491, 0.4627, 0.8058], ["O", 0.4838, 0.9901, 0.7564], ["Al", 0.3817, 0.5156, 0.7771], ["Al", 0.0657, 0.8469, 0.822], ["Al", 0.4136, 0.5524, 0.9336], ["O", 0.4324, 0.856, 0.909], ["O", 0.6995, 0.2684, 0.8471], ["O", 0.8975, 0.9082, 0.7408]]}, "definitions": "The barrier for holes is the channel's valence edge less the insulator's, and that for electrons is the insulator's conduction edge less the channel's. By our own rule, the glass's valence edge passes over one filled level for every 20 anions, which in oxides usually puts it 0.2 to 0.7 eV under the highest, and with nitrogen can put it further. Its conduction edge passes over up to as many empty levels that are spread over fewer than ten atoms.", "run_times": ["r²SCAN and HSE06 on the channel's crystal (4 atoms): 11 s on 16 vCPUs (Intel Xeon).", "melt, quench and vibrations of the glass with PET-MAD, 6 runs (132 atoms): 3,416 to 4,299 s each on 4 vCPUs (AMD EPYC).", "r²SCAN relaxation of the glass in the DFT code, 6 runs (132 atoms): 157 to 301 s each on 16 vCPUs (AMD EPYC, Intel Xeon).", "levels of the glass in the DFT code, once with HSE06 and twice with dielectric-dependent PBE0, 6 runs (132 atoms): 135 to 300 s each on 16 vCPUs (AMD EPYC, Intel Xeon).", "melt and quench of the insulator on the channel with PET-MAD, 10 runs (316 atoms): 812 to 3,487 s each on 16 vCPUs (AMD EPYC, Intel Xeon).", "r²SCAN relaxation of the stack in the DFT code, 10 runs (406 atoms): 387 to 1,440 s each on 16 vCPUs (AMD EPYC, Intel Xeon)."]}